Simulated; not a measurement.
{"formula": "Ba2Y2Mn4O11", "space_group": "Cmmm", "property": "band gap", "method": {"name": "HSE06, without phonons or spin–orbit coupling", "program": "dft", "known_error": "In our tests on 44 magnetic insulators of 3d metals, HSE06 missed the measured gap, mostly an edge of absorption, by 0.7 eV on average, and was usually too wide."}, "notes": ["Whether the gap is direct is judged in the zone of the magnetic cell, which is twice as large as the crystal's primitive cell and folds its bands.", "Excitations within a partly filled d shell can absorb light far below this gap.", "The remaining notes are on the crystal's structure and ground state.", "r²SCAN+U can choose the wrong magnetic order, or give one to a crystal that really has none."], "structure": {"cell": {"a": 8.126, "b": 15.202, "c": 3.786}, "sites": [["Ba", "4e", 0.25, 0.25, 0], ["Y", "4g", 0.2735, 0, 0], ["Mn", "4j", 0, 0.1113, 0.5], ["Mn", "4j", 0, 0.3758, 0.5], ["O", "2c", 0.5, 0, 0.5], ["O", "4i", 0, 0.0906, 0], ["O", "4i", 0, 0.3865, 0], ["O", "4j", 0, 0.2516, 0.5], ["O", "8q", 0.2324, 0.0991, 0.5]], "relaxed_in": "r²SCAN+U (U = 1.7 eV on Mn)", "starting_structure": "a calculated one from the Materials Project"}, "values": {"band_gap_eV": 2.82, "gap_type": "indirect", "least_direct_gap_eV": 3.0, "sizes_of_the_largest_moments_within_atomic_spheres_μB": {"Mn": 3.24}}, "ground_state": {"method": "r²SCAN+U", "program": "dft", "energy_above_hull_meV_per_atom": 20, "band_gap_eV": 1.45, "magnetic_order": "antiferromagnetic"}, "run_times": {"this_property": ["HSE06 single point with band energies (38 atoms, 16 k-points, bands at 5 k-points, spin-polarised): 92 s on 16 vCPUs (AMD EPYC)."]}}